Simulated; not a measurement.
{"formula": "Y5MgZn4", "space_group": "P4/mmm", "property": "orbital make-up of the electronic states", "method": {"name": "r²SCAN, with Löwdin's projections of the states", "program": "our DFT code", "known_error": "In our tests on 61 crystals, our DFT code and VASP agreed within 0.05 eV on a centre and 1 point on a share nine times in ten, but another choice of orbitals often changes a share by 10 to 60% of itself, and typically moves a centre by 0.1 eV, or by 0.3 for an early metal's d and 0.7 for a metal's p."}, "notes": ["Our DFT code projects the states on free atoms' orbitals, made orthogonal by Löwdin's method, and our own script averages over energy, so counts and shares are approximate.", "A shell's centre is the mean energy of the middle 80% of its filled states, over all its element's atoms, and its marks are the means around their 10% and 90% points. Its count includes its share of the bonds, so a formally empty shell has one too.", "In our tests against measurement (in arXiv:1505.05245 and arXiv:2007.11150), r²SCAN put the d states of Zn and Cd 1.6 to 3.2 eV too high.", "Energies are from the Fermi level, and states are counted down to −17 eV. A shell may have gaps between its marks, so its centre is a mean and needn't be a level. Weight in a distant band can pull a mark far out, and the centre too.", "Densities of states are of both spins, and are converged to about 5%, except beside narrow peaks and in dips. Those at the Fermi level are averaged over about 0.1 eV, so beside a steep edge they take in its tail.", "The rest of the states lies in shells that aren't named, such as most elements' outer s, or in no orbital, as between the atoms. Most metals' empty p shells aren't projected on, so their neighbours' counts and shares take in part of that weight.", "The d shell of Y is wide enough to take in part of the neighbours' states, so its weight in the filled states and at the Fermi level can be too high."], "structure": {"cell": {"a": 3.579, "c": 18.472}, "sites": [["Y", "1a", 0, 0, 0], ["Y", "2g", 0, 0, 0.1917], ["Y", "2g", 0, 0, 0.3818], ["Mg", "1d", 0.5, 0.5, 0.5], ["Zn", "2h", 0.5, 0.5, 0.0961], ["Zn", "2h", 0.5, 0.5, 0.2897]], "relaxed_in": "r²SCAN", "starting_structure": "a calculated one from the Alexandria database"}, "values": {"filled_shells": {"Y 4d": {"electrons_per_atom": 2.5, "centre_eV": -1.6, "lower_mark_eV": -4.4, "upper_mark_eV": -0.2}, "Zn 3d": {"electrons_per_atom": 9.9, "centre_eV": -7.19, "lower_mark_eV": -7.3, "upper_mark_eV": -7.1}}, "states_at_the_fermi_level_per_eV_per_atom": 0.97, "mean_states_per_eV_per_atom_in_ranges_from_the_fermi_level": {"−1.5 to 0 eV": 0.7, "−0.3 to 0 eV": 0.8, "0 to 0.3 eV": 0.88, "0 to 1.5 eV": 0.72}, "shares_at_the_fermi_level_percent": {"Y 4d": 77, "Zn 3d": 1, "the rest": 22}, "states_at_the_fermi_level_per_eV_per_atom_of_its_element": {"Y 4d": 1.5, "Zn 3d": 0.026}}, "ground_state": {"method": "r²SCAN", "program": "our DFT code", "energy_above_hull_meV_per_atom": 0, "magnetic_order": "none"}, "notes_on_the_results": {"notes": ["Within 1.5 eV of the Fermi level the density of states, per eV and atom and averaged over about 0.1 eV, is highest (1.17) at the upper end of that range. Within 1.5 eV of the Fermi level it is lowest (0.36) at +0.80 eV."]}, "run_times": {"this_property": ["Our DFT code, r²SCAN single point with density of states (10 atoms, 300 k-points, 1,296-point k-mesh for the density of states): 23 s on 16 vCPUs (AMD EPYC)."]}}